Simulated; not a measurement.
{"formula": "Ta4Co2C", "space_group": "Fd-3m", "property": "relaxed structure and formation energy", "method": {"name": "r²SCAN", "program": "dft", "known_error": "On magnetic metals in our tests, it missed measured formation enthalpies by 0.08 eV per atom and volumes by 2% on average. Its competing phases and elements may have used one too. Put on one zero, their energies agreed within 0.13 meV per atom in nine of ten, but about one magnetic run in fifty ended in another state."}, "notes": ["A learned potential took the relaxation's first steps, and DFT finished it. No distortion of lower symmetry was looked for, except any that an order of spins or orbitals brings, so the crystal may be unstable against one.", "The values with spin–orbit coupling rest on a further run, with no atom moved and the spins started along c. All the others leave it out.", "The hull is built from a list of measured and predicted phases of these elements, in the same method. Most of those were relaxed by a learned potential and then loosely by DFT, which in a few left the potential's cell as it was.", "In our tests the cohesive energies of 22 transition metals missed by 0.4 eV per atom on average, and a compound carries its elements' errors in proportion.", "The states at the Fermi level are averaged over about 0.1 eV.", "A label such as Ta1 counts that element's sites, in the structure's order.", "Our list of phases has no other structure of this formula, so none was compared.", "r²SCAN puts the magnetic metals Cr, Fe and Co too low in energy beside many of their compounds, so one that has been made can seem unstable, most of all where that element is among its competing phases. In our tests, the formation energies of CoSb, Co₂P, Zr₂Co, HfCo₂, FeGe, FeSi and Cr₃Si lay about 0.1 to 0.2 eV per atom above measured ones, but those of Pt's alloys with Cr or Fe (CrPt₃, FePt, FePt₃ and Fe₃Pt) lay about as far below.", "r²SCAN can give a metal moments that are too large, or that the real one lacks, and can choose the wrong order."], "structure": {"origin_choice": 2, "cell": {"a": 11.626}, "sites": [["Ta", "16c", 0, 0, 0], ["Ta", "48f", 0.4389, 0.125, 0.125], ["Co", "32e", 0.2074, 0.2074, 0.2074], ["C", "16d", 0.5, 0.5, 0.5]], "relaxed_in": "r²SCAN", "before_relaxation": {"source": "a calculated one from the Materials Project", "space_group": "Fd-3m", "origin_choice": 2, "cell": {"a": 11.646}, "sites": [["Ta", "16c", 0, 0, 0], ["Ta", "48f", 0.4373, 0.125, 0.125], ["Co", "32e", 0.2069, 0.2069, 0.2069], ["C", "16d", 0.5, 0.5, 0.5]]}}, "values": {"formation_energy_eV_per_atom": -0.395, "energy_above_hull_meV_per_atom": 22, "cohesive_energy_eV_per_atom": 7.38, "band_gap_eV": 0.0, "states_at_fermi_level_per_eV_per_atom": 0.58, "unenhanced_sommerfeld_coefficient_mJ_per_K2_per_mol_of_atoms": 1.37, "density_g_per_cm3": 14.43, "volume_Å3_per_atom": 14.03, "magnetic_order": "ferromagnetic", "kind_of_order_is_decided_in_this_method": true, "net_moment_μB_per_formula_unit": 3.29, "formation_energy_with_spin_orbit_eV_per_atom": -0.405, "band_gap_with_spin_orbit_eV": 0.0, "states_at_fermi_level_with_spin_orbit_per_eV_per_atom": 0.6, "dimensions_of_bonding": 3, "is_polar": false, "nearest_neighbours_Å": {"Ta–C": 2.17, "Ta–Co": 2.51}, "neighbours": {"Ta1": "6 Co at 2.51 Å and 6 Ta at 3.01 Å [icosahedron]", "Ta2": "2 C at 2.17 Å (142° apart), 4 Co (2 at 2.76 and 2 at 3.01 Å) and 10 Ta (2 at 3.01, 4 at 3.06 and 4 at 3.09 Å)", "Co": "9 Ta (3 at 2.51, 3 at 2.76 and 3 at 3.01 Å) and 3 Co at 2.71 Å [icosahedron]", "C": "6 Ta at 2.17 Å [CTa₆ octahedron]"}, "lowest_mixture_of_other_formulas": [{"formula": "TaCo", "space_group": "Pm-3m", "share_of_atoms": 0.571, "formation_energy_eV_per_atom": -0.207, "structure_is_from": "the Materials Project"}, {"formula": "Ta2C", "space_group": "P-3m1", "share_of_atoms": 0.429, "formation_energy_eV_per_atom": -0.698, "structure_is_from": "the Materials Project"}], "energy_above_that_mixture_meV_per_atom": 22}, "notes_on_the_results": {"notes": ["The formation energy is relative to bcc Ta, ferromagnetic fcc Co (lower in r²SCAN than its usual form) and graphite.", "The relaxed crystal is itself among the listed phases, one from the Materials Project, and the Materials Project or the COD lists a sample in its space group."]}, "run_times": {"relaxation_and_ground_state": ["The learned potential PET-OMat, first guess at the structure, which DFT may not use (28 atoms): 7 s on 4 vCPUs (Intel Xeon).", "r²SCAN single point, 2 runs (28 atoms): 15 s (5×5×5 k-mesh, light settings) and 17 s (3×3×3 k-mesh, spin-polarised) on 4 vCPUs (AMD EPYC).", "r²SCAN single point, 14 runs (spin-polarised): from 11 s (28 atoms, 5×5×5 k-mesh, light settings) to 4.0 min (112 atoms, 32 k-points, light settings) on 16 vCPUs (AMD EPYC), summing to 15 min.", "r²SCAN relaxation, 4 runs (spin-polarised): from 21 s (28 atoms, 5×5×5 k-mesh, 5 steps) to 12 min (112 atoms, 36 k-points, 8 steps) on 16 vCPUs (AMD EPYC), summing to 17 min.", "r²SCAN single point with band energies (28 atoms, 6×6×6 k-mesh, bands at 29 k-points, spin-polarised): 31 s on 16 vCPUs (AMD EPYC).", "r²SCAN single point with density of states (28 atoms, 4×4×4 k-mesh, 8×8×8 k-mesh for the density of states, spin-polarised): 19 s on 16 vCPUs (AMD EPYC).", "r²SCAN+SOC single point with density of states (28 atoms, 4×4×4 k-mesh, 8×8×8 k-mesh for the density of states): 13 min on 16 vCPUs (AMD EPYC).", "Together these used 12 vCPU-hours."]}}